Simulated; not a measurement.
{"formula": "Cs4Pa3USe12", "space_group": "Im-3m", "property": "electric field gradients and quadrupole couplings", "method": {"name": "r²SCAN+rVV10", "program": "dft", "known_error": "In our tests on 74 crystals, none a known magnet or with a U, 83 quadrupole couplings lay typically 10% from the measured ones, but small ones can be far off, and in four salts with nearly degenerate d orbitals Fe's Mössbauer splittings were mostly 1.6 to 3 times too large."}, "notes": ["The gradients are for atoms at rest. Vzz is the tensor's principal value of largest size. A coupling is the size of eQVzz/h, for the isotope's tabulated quadrupole moment Q (Stone, IAEA, INDC(NDS)-0833, 2021). A site's number counts its element's sites in the structure's order.", "Spin–orbit coupling is left out, which can move the gradients at and beside Pa and U. In our tests it moved some heavy elements' by next to nothing, and Bi's in Bi₂Se₃ by over half.", "The remaining notes are on the crystal's structure and ground state.", "Few compounds of Pa have been made, so a missing competing phase is likelier than usual.", "A partly filled 5f shell has several states in r²SCAN, and a calculation can end in one that is up to 0.1 eV per atom above the lowest, with another gap and another ranking of the magnetic orders.", "The ground state's moments on uranium are the spins alone, without the orbital moments that spin–orbit coupling brings. The real moments on uranium, and their order, may be quite different, or they may vanish.", "r²SCAN puts the filled 5f levels of uranium too high and the empty ones too low, so the real gap may be much wider than r²SCAN's.", "With spin–orbit coupling a gap in r²SCAN+rVV10 is usually too narrow, so it needn't be nearer the real one than the gap without.", "r²SCAN+rVV10 can choose the wrong magnetic order, or give one to a crystal that really has none."], "caution": "The crystal's structure or ground state is in some doubt; see the notes after the results.", "structure": {"cell": {"a": 10.969}, "sites": [["Cs", "8c", 0.25, 0.25, 0.25], ["Pa", "6b", 0, 0.5, 0.5], ["U", "2a", 0, 0, 0], ["Se", "12d", 0.25, 0, 0.5], ["Se", "12e", 0.2492, 0, 0]], "relaxed_in": "r²SCAN+rVV10", "starting_structure": "a calculated one from the Alexandria database"}, "values": {"sites": {"Cs": {"Vzz_1e21_V_per_m2": -0.2, "asymmetry": 0.01, "Vzz_axis": "along ⟨111⟩", "isotope": "133Cs", "quadrupole_coupling_size_MHz": 0.017, "highest_NQR_line_MHz": 0.004}, "Pa": {"Vzz_1e21_V_per_m2": null}, "U": {"Vzz_1e21_V_per_m2": null}, "Se1": {"Vzz_1e21_V_per_m2": -1.68, "asymmetry": 0.0}, "Se2": {"Vzz_1e21_V_per_m2": -0.37, "asymmetry": 0.0}}}, "ground_state": {"method": "r²SCAN+rVV10", "program": "dft", "energy_above_hull_meV_per_atom": 1, "magnetic_order": "antiferromagnetic"}, "notes_on_the_results": {"notes": ["In 10²¹ V/m², Vzz comes out as +2.62 (asymmetry 0.00) at Pa and −0.04 (asymmetry 0.02) at U. That isn't given as a value, since the f shell may be partly filled, and this calculation can't be relied on for which of its orbitals are filled.", "Among the atoms of Cs, Vzz lies along 4 different directions.", "The gradients are those of the magnetic state, whose order, uneven filling of the orbitals or slight distortion can give a site a gradient or an asymmetry that the structure's symmetry forbids. Where it makes a site's atoms differ, the largest is given. Vzz runs from +2.43 to +2.62 at Pa and from −0.37 to −0.29 at Se2. An NQR line leaves out the hyperfine field of that order, which would split it.", "The remaining notes are on the crystal's structure and ground state.", "The ground state's band edges weren't searched for again with spin–orbit coupling, so its gap with that may be too wide."]}, "run_times": {"this_property": ["r²SCAN+rVV10 single point with electric field gradients (40 atoms, 32 k-points, spin-polarised): 88 s on 16 vCPUs (AMD EPYC)."]}}